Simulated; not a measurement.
{"formula": "SrCo2(AsO4)2", "space_group": "P-1", "property": "refractive index and optical absorption", "method": {"name": "r²SCAN+U by independent particles, moved to HSE06's gap, without excitons, local fields, phonons or spin–orbit coupling", "program": "dft", "known_error": "We have no test on magnets, and in our tests on 54 other crystals with direct gaps over 1.2 eV, it missed the refractive index measured below the gap by 3% on average."}, "notes": ["In a magnet one shift for all transitions is crude, and those within an ion's own shell, which colour many such crystals, are missing.", "The onsets share the error of HSE06's gap. In our tests on 44 magnetic insulators of 3d metals, HSE06 missed the measured gap, mostly an edge of absorption, by 0.7 eV on average, and was usually too wide.", "The remaining notes are on the crystal's structure and ground state.", "In our tests on oxides, the gap in r²SCAN with a U missed measured ones by 0.5 eV on average, and was about as often too wide as too narrow.", "r²SCAN+U can choose the wrong magnetic order, or give one to a crystal that really has none."], "values": {"refractive_index_at_long_wavelengths": 1.81, "electronic_permittivity": 3.29, "refractive_index_at_589_nm": 1.84, "refractive_index_at_589_nm_by_polarisation": {"at 11° from b": 1.82, "at 42° from c": 1.84, "at 19° from a": 1.86}, "birefringence_at_long_wavelengths": 0.038, "birefringence_at_589_nm": 0.041, "abbe_number": 40, "onset_of_direct_absorption_at_1_per_μm_eV": 4.52, "onset_above_band_gap_eV": 0.46, "onset_of_direct_absorption_at_10_per_μm_eV": 5.64, "direct_absorption_at_589_nm_per_μm": 0, "efficiency_of_an_ideal_solar_cell_0.5_μm_thick_by_direct_absorption_percent": 0.0}, "structure": {"cell": {"a": 5.676, "b": 7.008, "c": 9.482, "alpha": 106.72, "beta": 106.86, "gamma": 98.77}, "sites": [["Sr", "2i", 0.1946, 0.2433, 0.4495], ["Co", "2i", 0.0835, 0.8011, 0.9427], ["Co", "2i", 0.3322, 0.2411, 0.8515], ["As", "2i", 0.1585, 0.6815, 0.2605], ["As", "2i", 0.4566, 0.7766, 0.7972], ["O", "2i", 0.0397, 0.319, 0.9148], ["O", "2i", 0.0526, 0.8416, 0.3841], ["O", "2i", 0.1009, 0.4418, 0.2642], ["O", "2i", 0.2487, 0.9309, 0.8078], ["O", "2i", 0.2383, 0.0757, 0.1341], ["O", "2i", 0.3802, 0.6282, 0.6108], ["O", "2i", 0.4134, 0.657, 0.9252], ["O", "2i", 0.4721, 0.7703, 0.2956]], "relaxed_in": "r²SCAN+U (U = 2.3 eV on Co)", "starting_structure": "a calculated one from the Materials Project"}, "ground_state": {"method": "r²SCAN+U", "program": "dft", "energy_above_hull_meV_per_atom": 0, "magnetic_order": "antiferromagnetic"}, "notes_on_the_results": {"notes": ["Every transition is moved up by 0.90 eV, which makes the least direct gap 4.11 eV, as in HSE06. The band gap in HSE06 is 4.06 eV, and without phonons nothing is absorbed between the two.", "The transition across r²SCAN+U's least direct gap is weak: its Kane energy 2|p|²/m is 0.02 eV, as a mean over polarisations. That is summed over the 2 transitions within about 0.03 eV of the lowest. The first transition at that point whose mean Kane energy is 1 eV or more lies 1.49 eV higher.", "Direct absorption that is under 1 per μm, but can still matter in a thick piece, begins at the least direct gap of 4.11 eV.", "Some polarisation reaches 1 per μm at 4.30 eV, and at 4.57 eV all of them do, a spread of 0.27 eV. The first polarisation lies at 46° from b and the last at 9° from c, 85° apart. In between, the strongest absorption falls back to 0.59 per μm, at 4.37 eV."]}, "run_times": {"this_property": ["HSE06 single point with band energies (52 atoms, 12 k-points, bands at 2 k-points, spin-polarised): 2.9 min on 32 vCPUs (AMD EPYC).", "r²SCAN+U single point with independent-particle optics (52 atoms, 72 k-points, 207 empty bands, spin-polarised): 55 min on 32 vCPUs (AMD EPYC).", "r²SCAN+U single point with independent-particle optics (52 atoms, 72 k-points, 1 k-point for the optics, 139 empty bands, spin-polarised): 12 min on 16 vCPUs (AMD EPYC).", "Together these used 34 vCPU-hours."]}}